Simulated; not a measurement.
{"formula": "Pt2AuAl", "space_group": "P4/mmm", "property": "surface energy and work function", "of": {"face": "(1 0 0)", "termination": "half a plane of Pt, with AuAl at 1.44 Å beneath it as cut"}, "method": {"name": "r²SCAN on a slab", "program": "dft", "known_error": "In our r²SCAN tests, work functions were 0.2 eV too low on average and up to 0.7 (37 faces of 16 crystals), and five elements' mean surface energies within 21% of measurement; compounds' are untested."}, "notes": ["The surface stress is rough: in our test on one face of a metal, it went from 0.8 to 1.9 N/m with the mesh and the thickness.", "The cut leaves half of one plane on each side, and a face that ends in a whole plane can have very different values.", "The slab is bare and stoichiometric. A learned potential (PET-OMat) chose its cut and starting positions, from which r²SCAN relaxed it. A reconstruction may have been missed, and no other thickness was tried.", "The values leave out spin–orbit coupling."], "structure": {"cell": {"a": 2.884, "c": 7.361}, "sites": [["Pt", "2g", 0, 0, 0.2849], ["Au", "1c", 0.5, 0.5, 0], ["Al", "1d", 0.5, 0.5, 0.5]], "relaxed_in": "r²SCAN", "starting_structure": "a calculated one from the Alexandria database", "slab": {"atoms": 24, "thickness_A": 17.3, "surface_cell": {"a": 2.88, "b": 7.36, "gamma": 90.0}}}, "values": {"surface_energy_J_per_m2": 1.67, "work_function_eV": 4.77, "tensile_surface_stress_averaged_over_directions_N_per_m": 2.2, "outer_atoms_move_out_from_slab_middle_A": {"Pt": -0.29}}, "ground_state": {"method": "r²SCAN", "program": "dft", "energy_above_hull_meV_per_atom": 22, "magnetic_order": "none"}, "notes_on_the_results": {"notes": ["The cut breaks 18.8 Pt–Al (2.58 Å), 18.8 Pt–Au (2.93 Å), 9.4 Pt–Pt (2.88 Å), 4.7 Al–Al (2.88 Å) and 4.7 Au–Au (2.88 Å) bonds per nm², for the two new faces together."]}, "run_times": {"this_property": ["The learned potential PET-OMat, first guess at the structure, which DFT may not use (4 atoms): 7 s on 4 vCPUs (Intel Xeon).", "The learned potential PET-OMat, screening and relaxations of candidate slabs, 3 runs (at most 112 atoms): from 36 s (1 face) to 3.0 min (14 faces) on 16 vCPUs (AMD EPYC), summing to 4.2 min.", "r²SCAN relaxation in a fixed cell (8 atoms, 169 k-points, cell with vacuum, 4 steps): 22 s on 4 vCPUs (Intel Xeon).", "r²SCAN relaxation in a fixed cell, 3 runs (cell with vacuum, 4 steps): from 70 s (24 atoms, 65 k-points) to 84 s (48 atoms, 39 k-points) on 16 vCPUs (Intel Xeon), summing to 4.0 min.", "r²SCAN single point, 5 runs: from 15 s (4 atoms, 3,249 k-points) to 79 s (8 atoms, 1,900 k-points) on 4 vCPUs (Intel Xeon), summing to 3.2 min.", "r²SCAN single point, 3 runs (cell with vacuum): from 69 s (24 atoms, 133 k-points) to 2.1 min (48 atoms, 76 k-points) on 16 vCPUs (Intel Xeon), summing to 4.6 min.", "Together these used 3.7 vCPU-hours.", "These runs were for 4 cuts of its faces together."]}}